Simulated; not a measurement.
{"formula": "NbFeAl", "space_group": "Amm2", "property": "plasma frequency and Fermi velocity", "method": {"name": "r²SCAN", "program": "The DFT code and BoltzTraP2 26.3.1", "known_error": "In our tests on 28 metals, its plasma frequencies missed the measured ones by 13% in the median and were mostly too high, most of all in the magnets Fe and FeSn, at 1.7 and 2.6 times the measured."}, "notes": ["BoltzTraP2 interpolated the bands from 545 irreducible k-points. The sums over the Fermi surface are at 300 K, without spin–orbit coupling. The plasma frequency is Drude's, unscreened. All electrons are taken to have one mean free path λ, which isn't calculated. Correlations that make electrons heavier are left out.", "These are the figures of the magnetic order that is given, and can change much with that order.", "The remaining notes are on the crystal's structure and ground state.", "r²SCAN puts the magnetic metals Cr, Fe and Co too low in energy beside many of their compounds, so one that has been made can seem unstable, most of all where that element is among its competing phases.", "r²SCAN can give a metal moments that are too large, or that the real one lacks, and can choose the wrong order."], "values": {"plasma_frequency_eV": 2.03, "rms_fermi_velocity_1e5_m_per_s": 2.03, "resistivity_times_mean_free_path_1e-16_ohm_m2": 26.3, "lowest_plasma_frequency_eV": 1.93, "highest_plasma_frequency_eV": 2.17, "resistivity_times_mean_free_path_along_best_axis_1e-16_ohm_m2": 23.6, "resistivity_times_mean_free_path_along_worst_axis_1e-16_ohm_m2": 28.0, "spin_polarisation_of_current_percent": 23}, "structure": {"cell": {"a": 8.182, "b": 4.982, "c": 8.55}, "sites": [["Nb", "4c", 0.1846, 0, 0], ["Nb", "4c", 0.3086, 0, 0.3312], ["Fe", "2a", 0, 0, 0.4962], ["Fe", "2b", 0.5, 0, 0.8306], ["Fe", "4d", 0, 0.2401, 0.2546], ["Al", "4c", 0.2423, 0, 0.6717], ["Al", "4e", 0.5, 0.244, 0.0761]], "relaxed_in": "r²SCAN", "starting_structure": "a calculated one from the Materials Project"}, "ground_state": {"method": "r²SCAN", "program": "dft", "energy_above_hull_meV_per_atom": 3, "magnetic_order": "ferrimagnetic"}, "notes_on_the_results": {"notes": ["The plasma frequency is 2.17 eV along c, 1.98 along b and 1.93 along a, with a root mean square of 2.03.", "The resistivity times λ is 23.6 × 10⁻¹⁶ Ω m² along c, 27.8 along a and 28.0 along b, with a harmonic mean of 26.3.", "The mean plasma frequency is 1.59 eV for the majority spin and 1.26 eV for the minority spin, which add in squares. In these sums the two spins have 0.36 and 0.20 states per eV and atom, with root-mean-square velocities of 1.98 and 2.11 × 10⁵ m/s. With one relaxation time, the current's spin polarisation is 23%, in favour of the majority spin."]}, "run_times": {"this_property": ["r²SCAN single point with band energies, 5 runs (12 atoms, 480 k-points, spin-polarised): from 40 s (bands at 93 k-points) to 1.9 min (bands at 320 k-points) on 16 vCPUs (Intel Xeon), summing to 5.9 min.", "BoltzTraP2, band interpolation and Boltzmann transport, 3 runs (12 atoms): from 5 s (13 bands, 93 irreducible k-points) to 7 s (15 bands, 545 irreducible k-points) on 4 vCPUs, summing to 18 s.", "Together these used 96 vCPU-minutes."]}}